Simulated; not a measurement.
{"formula": "Ti5C4O", "space_group": "R-3m", "property": "relaxed structure and formation energy", "method": {"name": "r²SCAN", "program": "dft", "known_error": "On alloys and other crystals with few anions or none in our tests, it missed measured formation enthalpies by 0.05 eV per atom and volumes by 1.5% on average. Its competing phases and elements may have used any of our builds. Put on one zero, their energies agreed within 0.13 meV per atom in nine of ten, but about one magnetic run in fifty ended in another state."}, "notes": ["A learned potential took the relaxation's first steps, and DFT finished it. No distortion of lower symmetry was looked for, except any that an order of spins or orbitals brings, so the crystal may be unstable against one.", "The hull is built from a list of measured and predicted phases of these elements, in the same method. Most of those were relaxed by a learned potential and then loosely by DFT, which in a few left the potential's cell as it was.", "In our tests the cohesive energies of 22 transition metals missed by 0.4 eV per atom on average, and a compound carries its elements' errors in proportion.", "The states at the Fermi level are averaged over about 0.1 eV.", "A label such as Ti1 counts that element's sites, in the structure's order.", "The formation energy is relative to ω-Ti (lower in r²SCAN than its usual form), graphite and O₂ molecules."], "structure": {"cell": {"a": 3.058, "c": 37.432}, "sites": [["Ti", "3a", 0, 0, 0], ["Ti", "6c", 0, 0, 0.2031], ["Ti", "6c", 0, 0, 0.3988], ["C", "6c", 0, 0, 0.1011], ["C", "6c", 0, 0, 0.2999], ["O", "3b", 0, 0, 0.5]], "relaxed_in": "r²SCAN", "before_relaxation": {"source": "a calculated one, made by putting other elements into a structure from the Materials Project or the Crystallography Open Database and relaxing it with the learned potential PET-OMat", "space_group": "R-3m", "cell": {"a": 3.063, "c": 37.613}, "sites": [["Ti", "3a", 0, 0, 0], ["Ti", "6c", 0, 0, 0.2034], ["Ti", "6c", 0, 0, 0.3989], ["C", "6c", 0, 0, 0.1007], ["C", "6c", 0, 0, 0.3002], ["O", "3b", 0, 0, 0.5]]}}, "values": {"formation_energy_eV_per_atom": -1.369, "energy_above_hull_meV_per_atom": 38, "cohesive_energy_eV_per_atom": 7.04, "band_gap_eV": 0.0, "states_at_fermi_level_per_eV_per_atom": 0.42, "unenhanced_sommerfeld_coefficient_mJ_per_K2_per_mol_of_atoms": 1.0, "density_g_per_cm3": 4.99, "volume_Å3_per_atom": 10.1, "magnetic_order": "none", "dimensions_of_bonding": 3, "is_polar": false, "nearest_neighbours_Å": {"Ti–C": 2.07, "Ti–O": 2.23}, "neighbours": {"Ti1": "6 C at 2.16 Å [TiC₆ octahedron]", "Ti2": "3 C at 2.07 Å and 3 O at 2.23 Å [TiC₃O₃ octahedron, angles 87 to 95°]", "Ti3": "6 C (3 at 2.13 and 3 at 2.21 Å) [TiC₆ octahedron]", "C1": "6 Ti (3 at 2.07 and 3 at 2.21 Å)", "C2": "6 Ti (3 at 2.13 and 3 at 2.16 Å)", "O": "6 Ti at 2.23 Å"}, "shortest_distances_of_other_pairs_Å": {"Ti–Ti": 3.0}, "lowest_mixture_of_other_formulas": [{"formula": "Ti6C5O", "space_group": "C2/m", "share_of_atoms": 0.8, "formation_energy_eV_per_atom": -1.343, "structure_is_by_analogy": true}, {"formula": "Ti3C2O", "space_group": "C2/m", "share_of_atoms": 0.2, "formation_energy_eV_per_atom": -1.662, "structure_is_by_analogy": true}], "energy_above_that_mixture_meV_per_atom": 38}, "notes_on_the_results": {"notes": ["Through their 6 C, Ti1 and Ti3 each share edges with 12 Ti, and corners with 6 Ti (Ti–C–Ti 175 to 179°). Through its 3 C and 3 O, Ti2 shares edges with 12 Ti, and corners with 6 Ti (Ti–C/O–Ti 175 to 180°).", "Another structure of this formula, one built by analogy with a form of Hf₅C₄O, in space group C2/m, lies 31 meV per atom below the crystal. That structure has a formation energy of −1.400 eV per atom and 10.1 Å³ per atom, and is listed with 10 atoms in its primitive cell. On its own mesh of k-points, that structure's gap is zero in r²SCAN.", "No lower state came from starting with parallel or opposed spins."]}, "run_times": {"relaxation_and_ground_state": ["The learned potential PET-MAD, first guess at the structure, which DFT may not use (10 atoms): 11 s on 4 vCPUs (Intel Xeon).", "r²SCAN single point, 8 runs (10 atoms): from 5 s (361 k-points, light settings) to 13 s (361 k-points, spin-polarised, light settings) on 4 vCPUs (AMD EPYC), summing to 66 s.", "r²SCAN single point, 3 runs (20 atoms, 196 k-points, spin-polarised, light settings): 6 to 15 s each on 16 vCPUs (AMD EPYC), summing to 31 s.", "r²SCAN relaxation (10 atoms, 400 k-points, 6 steps): 6 s on 16 vCPUs (AMD EPYC).", "r²SCAN single point with band energies (10 atoms, 578 k-points, bands at 228 k-points): 9 s on 16 vCPUs (AMD EPYC).", "Together these used 17 vCPU-minutes."]}}